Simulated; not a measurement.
{"formula": "Ag6Au12Sb", "space_group": "R-3", "property": "core-level shift in X-ray photoemission", "of": {"line": "Sb 3d", "reference": "antimony, in space group 166"}, "method": {"name": "r²SCAN without spin–orbit coupling, with a core electron lifted to the Fermi level on one atom in a supercell of 38 atoms, and the valence electrons relaxed (ΔSCF). Our own script subtracts the reference crystal's result", "program": "VASP 6.6.1", "known_error": "In our tests on 43 lines of metals it missed the measured shifts by 0.3 eV on average, and Pd's and Pt's in intermetallics were about 0.6 too high."}, "notes": ["A positive shift is a higher binding energy than the reference's. The initial-state part is from the level's depth in the ground state, and the screening part is positive where the hole is screened less well than in the reference. Satellites, vibrations and surfaces are left out.", "The level's depth is from the crystal's own cell, and the screening part from two runs of the supercell with the same settings, with the hole and without. There the hole's atom is a species of its own, and the others may have softer PAW files.", "The reference was calculated at its measured structure."], "structure": {"cell": {"a": 10.088, "c": 11.939}, "sites": [["Ag", "18f", 0.0172, 0.4297, 0.7001], ["Au", "18f", 0.0283, 0.1843, 0.8083], ["Au", "18f", 0.0622, 0.8489, 0.4139], ["Sb", "3a", 0, 0, 0]], "relaxed_in": "r²SCAN", "starting_structure": "a calculated one from the Alexandria database"}, "values": {"binding_energy_from_the_fermi_level_eV": 528.15, "binding_energy_shift_eV": -0.05, "initial_state_part_eV": 0.01, "screening_part_eV": -0.06, "counted_from": "the Fermi level", "reference_counted_from": "the Fermi level"}, "ground_state": {"method": "r²SCAN", "program": "our DFT code", "energy_above_hull_meV_per_atom": 104, "magnetic_order": "none"}, "run_times": {"this_property": ["VASP, r²SCAN ground state with its core levels, 2 runs: 48 s (2 atoms, 3,584 k-points) and 14 min (19 atoms, 250 k-points) on 16 vCPUs.", "VASP, r²SCAN ΔSCF core-level binding energy from a ground state and a core-hole run, 2 runs: 2.2 min (32 atoms, 3×3×3 k-mesh) and 7.9 min (38 atoms, 50 k-points) on 16 vCPUs (AMD EPYC).", "Together these used 6.7 vCPU-hours.", "Its runs, timed or not, include those on its reference."]}}